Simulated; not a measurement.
{"formula": "GaVO4", "space_group": "C2/m", "property": "point defect", "of": {"defect": "Co on Ga's site"}, "method": {"name": "HSE06 supercell at one k-point, with the atoms held where r²SCAN left them after a search in PBEsol, and corrected for its size", "program": "VASP 6.6.1, with our DFT code for the band gap and the permittivities, and pydefect 0.10.1 for the correction", "known_error": "Twelve levels of V to Ni in five semiconductors, none an oxide or halide, lay 0.2 eV too near the valence band on average and up to 0.75."}, "notes": ["Charges from +4 to −2 were calculated, in a supercell of 96 atoms whose images lie 9.8 Å apart. There, at one mean-value k-point, away from Γ, VASP relaxed 35 defect structures with PBEsol, and then, with r²SCAN, the best at each charge that the defect held. A relaxation stops, often at its first step in the second functional, once it is predicted to gain under 4 meV more in the first or 8 meV in the second, and that gain is counted. One that runs out of steps may have up to 50 meV left. The size correction (after Kumagai and Oba) uses a static permittivity of 16 to 75 by axis.", "An electron that might trap itself beside it wasn't sought. Only the nearest neighbours are listed, so longer bonds may be left out.", "In such a compound of V, HSE06's gap may be too wide as well as too narrow, and the levels' depths err with it.", "The remaining notes are on the crystal's structure and ground state.", "In our tests on thirteen oxides of pentavalent V, the gap in r²SCAN was from 13% narrower than the measured one to 30% wider, and more often wider."], "caution": "Some of these results are doubtful; see the notes after them.", "structure": {"cell": {"a": 12.028, "b": 3.615, "c": 6.548, "beta": 107.58}, "sites": [["Ga", "4i", 0.1991, 0, 0.3076], ["V", "4i", 0.0996, 0, 0.7348], ["O", "4i", 0.0488, 0, 0.3491], ["O", "4i", 0.1366, 0, 0.9978], ["O", "4i", 0.2557, 0, 0.6515], ["O", "4i", 0.3712, 0, 0.3046]], "relaxed_in": "r²SCAN", "starting_structure": "a calculated one from the Alexandria database"}, "values": {"host_band_gap_eV": 3.71, "stable_charges": [3, 1, 0, -1], "transition_levels": [{"charges": "+3/+1", "above_valence_band_eV": 0.28, "below_conduction_band_eV": 3.43}, {"charges": "+1/0", "above_valence_band_eV": 0.87, "below_conduction_band_eV": 2.84}, {"charges": "0/-1", "above_valence_band_eV": 2.0, "below_conduction_band_eV": 1.71}]}, "ground_state": {"method": "r²SCAN", "program": "our DFT code", "energy_above_hull_meV_per_atom": 24, "magnetic_order": "none"}, "notes_on_the_results": {"notes": ["VASP then ran HSE06 on six of the defect's structures and on the perfect cell, with the atoms held. Those are the states that were stable in r²SCAN or might become so, with any other spin that lay lowest in PBEsol but that neither of the two could hold, and the hybrid hasn't tested any other charge. The valence-band top is the perfect cell's highest level, moved by r²SCAN's step from its k-point to the true top, and the gap of 3.7 eV is HSE06's by our DFT code.", "As the Fermi level rises through the gap, the defect's charge goes from +3 to +1, then 0, then −1. (+3/+1) lies 0.28 eV above the valence-band top and 3.43 eV below the conduction-band bottom. It takes more than one electron at once (negative U), and there the charge +2 lies 0.12 eV higher. (+1/0) lies 0.87 eV above the valence-band top and 2.84 eV below the conduction-band bottom. (0/−1) lies 2.00 eV above the valence-band top and 1.71 eV below the conduction-band bottom.", "Counting from the valence-band top, the study from r²SCAN's energies, in the same gap, has (+3/+2) at 0.66 eV; (+2/+1) at 0.77 eV; (+1/0) at 1.29 eV; (0/−1) at 2.47 eV.", "At a charge of 0, it has 6 O at 1.87 to 1.93 Å, where Ga had 6 O at 1.88 to 2.15 Å. At a charge of −1, with three unpaired electrons and 91% of the atoms' spin on one Co, it has 6 O at 1.88 to 2.35 Å, where Ga had 6 O at 1.88 to 2.15 Å. At a charge of +1, with one unpaired electron and 80% of the atoms' spin on one Co, it has 6 O at 1.82 to 1.93 Å, where Ga had 6 O at 1.88 to 2.15 Å. At a charge of +3, with three unpaired electrons and 56% of the atoms' spin on one Co and two O, it has 6 O at 1.78 to 1.96 Å, where Ga had 6 O at 1.88 to 2.15 Å.", "In HSE06 some of the charge is in a band at a charge of +4, so that state is left out.", "At a charge of +3, HSE06 leaves a force of 2.5 eV/Å, net of any in the perfect cell, on an atom, so that state might gain up to some tenths of an eV by relaxing.", "Where Co has a partly filled d or f shell, its levels are less sure, since its structures and spins come from semilocal functionals, and a hybrid too can misplace such a shell. That near the valence-band top, and at so high a charge, (+3/+1) may not lie in the gap at all, given the error of the correction for the cell's size.", "These further numbers aren't settled. A state at a charge of +4 isn't counted, since some of the charge is in a band. If it is counted, then by HSE06's own states, at +4, +3, +2, +1, 0 and −1, (+4/+3) lies 0.15 eV above the valence-band top. The energy of so spread a hole depends on the cell. At its one k-point, the perfect crystal's highest filled level lies 0.04 eV below the valence-band top, and the hole gains up to 0.12 eV by exchange with itself.", "The remaining notes are on the crystal's structure and ground state.", "The crystal lies 24 meV per atom above another structure of this formula, one built by analogy with a form of InVO₄, in space group Cmcm."]}, "run_times": {"this_property": ["Our DFT code, r²SCAN single point (12 atoms, 80 k-points): 9 s on 4 vCPUs (Intel Xeon).", "Our DFT code, HSE06 single point with band energies (12 atoms, 80 k-points, bands at 7 k-points): 1.8 min on 16 vCPUs (Intel Xeon).", "Our DFT code, r²SCAN single point with band energies (12 atoms, 196 k-points, bands at 4 k-points): 8 s on 4 vCPUs (Intel Xeon).", "Our DFT code, r²SCAN DFPT Γ-point phonons, permittivity and Born charges with their ground state (12 atoms, 108 k-points, further k-points of its own for the field's response): 27 s on 16 vCPUs (AMD EPYC).", "pydefect, finite-size charge corrections, 48 runs: 2 to 4 s each on 4 vCPUs, summing to 2.3 min.", "Its runs, timed or not, include those on the perfect crystal, and the semilocal search for the defect's structures."]}}